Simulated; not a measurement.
{"title": "Dissociative adsorption, on bare β-Si₃N₄(0001): SiMe₃(NMe₂) dissociates at its bond to NMe₂", "sort": "dissociative adsorption", "process": "Steps of this sort occur in an inhibitor's adsorption for area-selective deposition. These molecules and this surface are one of many combinations that were calculated for comparison, and need not be a working process.", "equation": "SiMe₃(NMe₂) → SiMe₃* + NMe₂*", "notation": "A star marks what is bound to the surface. Me is methyl and NMe₂ is dimethylamido.", "surface": "bare β-Si₃N₄(0001)", "molecules": ["SiMe₃(NMe₂), (dimethylamino)trimethylsilane (DMATMS)"], "series": [{"series": "on several surfaces: SiMe₃(NMe₂) dissociates at its bond to NMe₂", "what_changes": "the surface", "here": "bare β-Si₃N₄(0001)"}, {"series": "on bare β-Si₃N₄(0001): a precursor of Si dissociates at its bond to NMe₂", "what_changes": "the rest of the precursor", "here": "SiMe₃(NMe₂)"}], "method": {"slab": "The slab was cut from the bulk crystal, with five atomic planes. Its lowest layers are held at the bulk's places, and their cut bonds are capped with H. Its top was annealed with the learned potential PET-MAD-S 1.6, and r²SCAN+rVV10 then chose among several forms. The cell has r²SCAN+rVV10's own lattice constants. This is the cleaved face, whose threefold Si and twofold N atoms have states in the gap. The crystal's own narrow channels run straight through the slab, to its held back. For this record DFT relaxed all but the 60 held atoms of the slab's 123 (Si₄₅N₆₀H₁₈), in a periodic cell of 13.16 by 13.16 Å at 120° (1.50 nm²) that is 25 Å high.", "dft": "Plane-wave PAW DFT in our DFT code, with a cutoff of 510 eV (around which the plane waves fade out), the Γ point alone, Gaussian smearing of 0.01 eV and a dipole correction. Each gas is one molecule in a box, at the same cutoff. Structures were converged on r²SCAN+rVV10's own forces, to 0.03 eV/Å unless a doubt says otherwise, by our optimiser, in which a learned potential only chooses the next point. Each energy is then a single point with a search for lower electronic states, magnetic ones included. The values in HSE06-D3(BJ), rev-vdW-DF2, RPBE and ωB97M-V are such single points on r²SCAN+rVV10's structures, and not those methods' own minima or saddles. RPBE has no dispersion term, so can put a state that dispersion binds, as it does a large adsorbed molecule, far too high.", "search": "Paths were searched with the potential PET-MAD (PET-MAD-S 1.6, learned from r²SCAN without spin), with D3(BJ) added. From 6 choices of reacting atoms it relaxed 320 poses with the bonds half made, tried to climb from 56 of them to saddles, and drove the bonds from 78 other starts, and found 1 path. The choices were of these sorts: with the molecule's Si brought to an N atom bonded to two Si, and its N to a Si atom bonded to three N, across the bond between those; with the molecule's Si brought to an N atom bonded to two Si, and its N to a Si atom bonded to three N; with the molecule's Si brought to an N atom bonded to three Si, and its N to a Si atom bonded to three N, across the bond between those; with the molecule's Si brought to an N atom bonded to three Si, and its N to a Si atom bonded to three N. A second learned potential made 147 further searches for saddles and relaxed 200 poses of the adsorbed gas. 2 of the lowest paths were then tried in DFT. A path, or another reaction altogether, may exist.", "warnings": "The optimiser's points go through the program's interface for dynamics, which can warn of a trajectory's energy whenever the search jumps to an unrelated structure. A real change of electronic state at a given structure shows against its single point, and is then listed as a doubt."}, "known_errors": ["This sort of step missed our check against measurements. Against 2 measured activation energies of water's and methanol's sticking on Si(001), with zero-point terms added, r²SCAN+rVV10 was off by 0.45 eV on average (123% of their mean size), and too low in each. On the same structures the error was 0.27 eV (74%) in HSE06-D3(BJ), 0.33 eV (92%) in rev-vdW-DF2, 0.15 eV (40%) in RPBE. An apparent activation energy of sticking is only a rough measure of the saddle's energy from the gas. No precursor was checked.", "In 97 random steps of this kind, searched with one potential, a second search with twice the tries found a path more than 0.1 eV lower, or one with no barrier, in 16, where barriers averaged 0.9 eV. Three slower ones hadn't ended, and neither search can find a mechanism that wasn't among its routes.", "On our structures, mostly of non-metals, VASP's single points repeated 133 of r²SCAN+rVV10's barriers to 0.008 eV on average (1% of their mean size), and 159 reaction energies to 0.012 eV (1%). A finer k-mesh moved such values by under 0.01 eV on average (under 1%), and by 0.17 eV at most.", "Energies are electronic ones, extrapolated to no smearing, with no zero-point, thermal or entropy terms and no spin–orbit coupling. They hold for this slab and coverage, and the slab's size wasn't varied for this case."], "reacting_bonds": {"where_the_product's_search_began": "with the molecule's Si brought to an N atom bonded to two Si, and its N to a Si atom bonded to three N, across the bond between those", "bonds_to_form": ["Si124–N101", "N138–Si89"], "bonds_to_break": ["Si124–N138"], "bonds_free_to_break_or_stay": ["N101–Si89"]}, "outcome": "No path for this step was found, so the barrier is unknown. One search ended thus: “It reacted in another way first.” The product is the lowest that a separate search with the potential found, relaxed by DFT.", "values": [{"quantity": "barrier", "definition": "No path was found.", "eV": null}, {"quantity": "adsorption energy", "definition": "The energy of the adsorbed complex less that of the reactants apart. It's negative where the gas binds, before it reacts. Only places near the reacting sites were searched.", "eV": {"r²SCAN+rVV10": -2.44, "HSE06-D3(BJ)": -2.62, "rev-vdW-DF2": -2.22, "RPBE": -0.66, "ωB97M-V": -2.62}, "agreement": "The slab's 4 methods with dispersion agree on the sign, and span 0.40 eV, or 16% of r²SCAN+rVV10's value. RPBE, without dispersion, has the same sign as r²SCAN+rVV10."}, {"quantity": "reaction energy", "definition": "The energy of the surface after the step less that of the reactants apart. It's negative where the step releases energy.", "eV": {"r²SCAN+rVV10": -3.38, "HSE06-D3(BJ)": -3.68, "rev-vdW-DF2": -3.01, "RPBE": -0.94, "ωB97M-V": -3.56}, "agreement": "The slab's 4 methods with dispersion agree on the sign, and span 0.67 eV, or 20% of r²SCAN+rVV10's value. RPBE, without dispersion, has the same sign as r²SCAN+rVV10."}], "states": {"about": "All of these are r²SCAN+rVV10's, unless a key names another method. An atom's number is its place in the cell, and a bonded neighbour is any atom within about 1.3 times the sum of the covalent radii, which at a saddle can be a mere contact. Energies count from the surface before the step, with any arriving gas far away. A slab's gap and edges are those of the whole thin slab at its k-points, surface states and underside included, so they aren't the material's own. Where a molecule has no bound empty level, its LUMO is a state of its box. The dipole is the whole cell's, and is positive where its positive end is on top.", "in_order": [{"state": "the surface before the step", "is": "a minimum", "lengths_Å": {"N101–Si89": 1.6}, "bonded_neighbours_Å": {"Si89": "N101 1.60, N83 1.70, N95 1.74", "N101": "Si89 1.60, Si65 1.68"}, "bader_charges_e": {"Si89": 3.04, "N101": -2.25}, "gap_eV": {"r²SCAN+rVV10": 2.91, "HSE06-D3(BJ)": 3.8}, "band_edges_from_the_vacuum_eV": {"r²SCAN+rVV10": {"highest_filled": -6.19, "lowest_empty": -3.28}, "HSE06-D3(BJ)": {"highest_filled": -6.75, "lowest_empty": -2.95}}, "dipole_e_Å": -1.13}, {"state": "the arriving gas", "is": "a molecule of SiC₅H₁₅N", "lengths_Å": {"Si124–N138": 1.73}, "bonded_neighbours_Å": {"Si124": "N138 1.73, C129 1.87, C125 1.87, C133 1.88", "N138": "C139 1.45, C137 1.45, Si124 1.73"}, "bader_charges_e": {"Si124": 3.02, "N138": -1.51}, "homo_lumo_gap_eV": {"r²SCAN+rVV10": 4.76, "HSE06-D3(BJ)": 5.12}}, {"state": "the adsorbed complex", "is": "a minimum off the path, the lowest that was found with the gas whole, which may lie at another site", "energy_eV": -2.44, "lengths_Å": {"Si124–N138": 1.9, "N138–Si87": 1.91, "Si124–Si87": 3.1}, "bonded_neighbours_Å": {"Si87": "N98 1.62, N81 1.76, N96 1.80, N138 1.91", "Si124": "C129 1.87, C125 1.87, C133 1.87, N138 1.90", "N138": "C139 1.51, C137 1.51, Si124 1.90, Si87 1.91"}, "bader_charges_e": {"Si87": 3.15, "Si124": 2.95, "N138": -1.61, "sum over the atoms from the gas": 0.02}, "gap_eV": {"r²SCAN+rVV10": 2.71, "HSE06-D3(BJ)": 3.6}, "dipole_e_Å": -0.16, "other_bonds_since_the_reactants": "Si87–N138 formed"}, {"state": "the surface after the step", "is": "a minimum", "energy_eV": -3.38, "lengths_Å": {"Si124–N101": 1.79, "N138–Si89": 1.7, "Si124–N138": 3.25, "N101–Si89": 1.74}, "bonded_neighbours_Å": {"Si89": "N138 1.70, N101 1.74, N83 1.76, N95 1.80", "N101": "Si89 1.74, Si65 1.76, Si124 1.79", "Si124": "N101 1.79, C125 1.86, C133 1.87, C129 1.92", "N138": "C139 1.45, C137 1.45, Si89 1.70"}, "bader_charges_e": {"Si89": 3.2, "N101": -2.38, "Si124": 2.97, "N138": -1.56, "sum over the atoms from the gas": 0.02}, "gap_eV": {"r²SCAN+rVV10": 2.74, "HSE06-D3(BJ)": 3.63}, "band_edges_from_the_vacuum_eV": {"r²SCAN+rVV10": {"highest_filled": -5.35, "lowest_empty": -2.62}, "HSE06-D3(BJ)": {"highest_filled": -5.92, "lowest_empty": -2.29}}, "dipole_e_Å": -0.44, "other_bonds_since_the_reactants": "Si93–C129 formed"}]}, "structures": {"about": "Positions in Å of the reacting groups and the atoms that hold them, with the vacuum along +z. The slab is periodic in its plane, so two bonded atoms may be printed a cell apart. The minima and saddles are r²SCAN+rVV10's.", "the surface before the step": "Si65 5.08 9.17 11.64; N83 4.32 12.42 11.55; Si89 3.87 11.37 12.79; Si93 7.96 9.07 12.79; N95 2.19 11.40 13.26; N101 4.65 9.99 13.04", "the surface after the step": "Si65 5.05 9.16 11.62; N83 4.42 12.35 11.63; Si89 3.98 11.58 13.15; Si93 7.88 9.08 12.95; N95 2.19 11.42 13.25; N101 4.53 9.93 13.11; Si124 4.65 9.07 14.67; C125 4.08 7.34 15.01; H126 3.01 7.27 15.17; H127 4.38 6.59 14.28; H128 4.59 7.11 15.95; C129 6.56 8.88 14.68; H130 6.48 8.02 13.95; H131 7.11 8.52 15.54; H132 6.86 9.90 14.44; C133 3.82 9.94 16.11; H134 4.30 10.82 16.53; H135 3.72 9.19 16.90; H136 2.81 10.22 15.82; C137 3.78 13.24 15.42; N138 4.54 12.32 14.58; C139 5.90 12.19 15.06; H140 4.00 13.01 16.47; H141 2.71 13.13 15.27; H142 4.05 14.28 15.22; H143 5.94 11.60 15.98; H144 6.32 13.18 15.27; H145 6.55 11.74 14.31"}, "run_times": ["search for the step's paths with the learned potential PET-MAD and D3(BJ), 2 runs (145 atoms): 21,721 to 33,168 s each on 16 vCPUs (AMD EPYC).", "first guesses at the step's saddles with the learned potential PET-MAD and D3(BJ), 2 runs (145 atoms): 865 to 1,296 s each on 16 vCPUs (AMD EPYC).", "searches for saddles and their ends with a learned potential, and not DFT, 6 runs (145 atoms): 7 to 657 s each on one shared H100.", "turning groups about their bonds, with no energies, 2 runs: 3 to 4 s each on 4 vCPUs (AMD EPYC).", "relaxations with a learned potential, and not DFT, 3 runs (145 atoms): 36 to 74 s each on one shared H100.", "checks of the proposed structures with the learned potential PET-MAD and D3(BJ), 3 runs (145 atoms): 34 to 464 s each on 8 vCPUs (AMD EPYC).", "r²SCAN+rVV10 relaxation in our DFT code, with the learned potential PET-MAD choosing the steps, 9 runs (123 to 145 atoms): 45 to 212 s each on 16 vCPUs (AMD EPYC, Intel Xeon).", "r²SCAN+rVV10 single point in our DFT code, with a search for lower electronic states, 9 runs (123 to 145 atoms): 60 to 194 s each on 16 vCPUs (AMD EPYC, Intel Xeon).", "r²SCAN+rVV10 relaxation of a molecule in our DFT code, with the learned potential PET-MAD choosing the steps (22 atoms): 36 s on 8 vCPUs (AMD EPYC).", "r²SCAN+rVV10 single point of a molecule in our DFT code, with a search for lower electronic states (22 atoms): 35 s on 8 vCPUs (AMD EPYC).", "r²SCAN+rVV10 search for saddles and their ends in our DFT code, with the learned potential PET-MAD choosing the steps, 2 runs (145 atoms): 6,742 to 10,145 s each on 16 vCPUs (AMD EPYC, Intel Xeon).", "search for the lowest product with the learned potential PET-MAD and D3(BJ) (145 atoms): 1,145 s on 16 vCPUs (AMD EPYC).", "rev-vdW-DF2 single point of a molecule in our DFT code, with a search for lower electronic states (22 atoms): 20 s on 8 vCPUs (AMD EPYC).", "RPBE single point of a molecule in our DFT code, with a search for lower electronic states (22 atoms): 12 s on 8 vCPUs (AMD EPYC).", "HSE06-D3(BJ) single point of a molecule in our DFT code, with a search for lower electronic states (22 atoms): 12 s on one H200.", "ωB97M-V single point of a molecule in our DFT code, with a search for lower electronic states (22 atoms): 13 s on one H200.", "rev-vdW-DF2 single point in our DFT code, with a search for lower electronic states, 4 runs (123 to 145 atoms): 46 to 81 s each on 16 vCPUs (AMD EPYC, Intel Xeon).", "RPBE single point in our DFT code, with a search for lower electronic states, 4 runs (123 to 145 atoms): 22 to 45 s each on 16 vCPUs (AMD EPYC, Intel Xeon).", "HSE06-D3(BJ) single point in our DFT code, with a search for lower electronic states, 3 runs (123 to 145 atoms): 18 s each on one H200.", "ωB97M-V single point in our DFT code, with a search for lower electronic states, 3 runs (123 to 145 atoms): 24 to 31 s each on one H200.", "r²SCAN+rVV10 force constants by finite differences in our DFT code, 4 runs (123 to 145 atoms): 245 to 1,269 s each on 16 vCPUs (AMD EPYC, Intel Xeon).", "r²SCAN+rVV10 force constants by finite differences in our DFT code (22 atoms): 260 s on 8 vCPUs (AMD EPYC).", "HSE06-D3(BJ) single point in our DFT code, with a search for lower electronic states (145 atoms): 292 s on 16 vCPUs (Intel Xeon).", "ωB97M-V single point in our DFT code, with a search for lower electronic states (145 atoms): 1,004 s on 16 vCPUs (Intel Xeon)."]}